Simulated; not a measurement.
{"formula": "Ge2TeSe", "space_group": "R3m", "property": "point defect", "of": {"defect": "interstitial H"}, "method": {"name": "HSE06 supercell at one k-point, with the atoms held where r²SCAN+rVV10 left them after a search in PBEsol, and corrected for its size", "program": "VASP 6.6.1, with our DFT code for the band gap and the permittivities, and pydefect 0.10.1 for the correction", "known_error": "Hydrogen's levels were 0.09 eV from measured ones on average in eight semiconductors."}, "notes": ["Charges from +1 to −1 were calculated, in a supercell of 48 atoms whose images lie 11.4 Å apart. There, at one mean-value k-point, away from Γ, VASP relaxed twelve defect structures with PBEsol, and then, with r²SCAN+rVV10, the best at each charge that the defect held. A relaxation stops, often at its first step in the second functional, once it is predicted to gain under 4 meV more in the first or 8 meV in the second, and that gain is counted. One that runs out of steps may have up to 50 meV left. The size correction (after Kumagai and Oba) uses a static permittivity of 16 to 26 by axis.", "Only its likeliest places were calculated, so a lower one may have been missed. Only the nearest neighbours are listed, so longer bonds may be left out.", "A shallow level's depth isn't the hybrid's own, since the model takes its mass and permittivity from the study in r²SCAN.", "The remaining notes are on the crystal's structure and ground state.", "With spin–orbit coupling a gap in r²SCAN+rVV10 is usually too narrow, so it needn't be nearer the real one than the gap without."], "caution": "The crystal's structure or ground state is in some doubt; see the notes after the results.", "structure": {"cell": {"a": 3.941, "c": 23.933}, "sites": [["Ge", "3a", 0, 0, 0], ["Ge", "3a", 0, 0, 0.17], ["Te", "3a", 0, 0, 0.5681], ["Se", "3a", 0, 0, 0.3864]], "relaxed_in": "r²SCAN+rVV10", "starting_structure": "a calculated one from the Alexandria database"}, "values": {"host_band_gap_eV": 0.45, "stable_charges": [0, -1], "transition_levels": [{"charges": "0/-1", "above_valence_band_eV": 0.01, "below_conduction_band_eV": 0.44, "kind": "shallow acceptor"}]}, "ground_state": {"method": "r²SCAN+rVV10", "program": "our DFT code", "energy_above_hull_meV_per_atom": 85, "magnetic_order": "none"}, "notes_on_the_results": {"notes": ["VASP then ran HSE06 on two of the defect's structures and on the perfect cell, with the atoms held. Those are the states that were stable in r²SCAN or might become so, and the hybrid hasn't tested any other charge. The valence-band top is the perfect cell's highest level, moved by r²SCAN's step from its k-point to the true top, and the gap of 0.5 eV is HSE06's by our DFT code. These values leave out spin–orbit coupling, which narrows the ground state's gap by 0.14 eV.", "As the Fermi level rises through the gap, the defect's charge goes from 0 to −1. (0/−1) is shallow: no deeper state of its hole was found, and a hydrogen-like model with a calculated band mass of 0.4 free-electron masses binds it by roughly 0.011 eV. No positive state was found to be stable in the gap.", "Counting from the valence-band top, the study from r²SCAN+rVV10's energies, in the same gap, has (0/−1) shallow, about 0.011 eV from the valence-band top by a hydrogen-like model.", "At a charge of −1, it has 1 Ge at 1.70 Å, and one Ge atom has moved 0.7 Å towards it.", "The remaining notes are on the crystal's structure and ground state.", "Another structure of this formula, one from the Materials Project in space group R-3m, whose strongest bonds, judged by their lengths, form a three-dimensional network, lies 11 meV per atom below the crystal.", "In r²SCAN+rVV10, a gap as narrow as this crystal's is often half the real one, or less."]}, "run_times": {"this_property": ["Our DFT code, r²SCAN single point, 2 runs (4 atoms): 5 s (100 k-points) and 7 s (432 k-points) on 4 vCPUs (AMD EPYC).", "Our DFT code, r²SCAN single point with band energies, 6 runs (4 atoms, 256 k-points): from 6 s (bands at 23 k-points) to 10 s (bands at 152 k-points) on 4 vCPUs (AMD EPYC), summing to 45 s.", "Our DFT code, HSE06 single point with band energies (4 atoms, 196 k-points, bands at 6 k-points): 80 s on 16 vCPUs (AMD EPYC).", "Our DFT code, r²SCAN DFPT Γ-point phonons, permittivity and Born charges with their ground state (4 atoms, 256 k-points, 864-point k-mesh for the density and further k-points of its own for the field's response): 37 s on 16 vCPUs (AMD EPYC).", "pydefect, finite-size charge corrections, 13 runs: 2 to 3 s each on 4 vCPUs (AMD EPYC), summing to 31 s.", "Its runs, timed or not, include those on the perfect crystal, and the semilocal search for the defect's structures."]}}